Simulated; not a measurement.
{"formula": "CuInS2", "space_group": "Pna2_1", "property": "surface energy and band edges", "of": {"face": "(1 0 0)", "termination": "CuInS, with S at 0.11 Å beneath it as cut"}, "method": {"name": "r²SCAN on a slab, with HSE06 for the band edges that are marked so", "program": "dft", "known_error": "In our tests on ten faces, ionisation energies were on average 0.4 eV off in HSE06 and 0.8 in r²SCAN, and up to 1.1 and 1.7 too low (MgO), and seven faces' affinities 0.3 and 0.4 eV off on average, and up to 0.9 and 1.2; the surface energy is untested."}, "notes": ["The band edges are the crystal's own, and leave out the face's states in the gap.", "The cut breaks 4.0 Cu–S (2.31 Å) and 4.0 In–S (2.48 Å) bonds per nm², for the two new faces together.", "The slab is bare and stoichiometric. A learned potential (PET-OMat) chose its cut and starting positions, from which r²SCAN relaxed it, with its middle held. A reconstruction may have been missed.", "The remaining notes are on the crystal's structure and ground state.", "r²SCAN puts Cu's and Ag's filled d levels too high, so such a compound's gap is typically 0.6 to 1.1 eV too narrow, and can close."], "values": {"surface_energy_J_per_m2": 0.52, "ionisation_energy_eV": 5.15, "electron_affinity_eV": 4.75, "ionisation_energy_hse06_eV": 5.76, "electron_affinity_hse06_eV": 4.55, "gap_at_face_eV": 0.26, "filled_surface_states_above_valence_top_eV": 0.14, "tensile_surface_stress_averaged_over_directions_N_per_m": -0.1, "outer_atoms_move_out_from_slab_middle_A": {"Cu": -0.59, "In": -0.65, "S": 0.01}}, "measured": ["Measured on CuInS2 (chalcopyrite, I-42d): electron affinity 4.04 eV.", "Measured on CuInS2 (I-42d): ionisation energy 5.05 eV."], "structure": {"cell": {"a": 6.769, "b": 7.797, "c": 6.432}, "sites": [["Cu", "4a", 0.0839, 0.1255, 0], ["In", "4a", 0.0869, 0.624, 0.002], ["S", "4a", 0.0714, 0.1117, 0.6425], ["S", "4a", 0.0925, 0.6389, 0.6143]], "relaxed_in": "r²SCAN", "starting_structure": "a calculated one from the Open Quantum Materials Database", "slab": {"atoms": 48, "thickness_A": 20.3, "surface_cell": {"a": 6.43, "b": 7.8, "gamma": 90.0}}}, "ground_state": {"method": "r²SCAN", "program": "dft", "energy_above_hull_meV_per_atom": 0, "magnetic_order": "none"}, "run_times": {"this_property": ["The learned potential PET-OMat, first guess at the structure, which DFT may not use (16 atoms): 9 s on 4 vCPUs (AMD EPYC).", "The learned potential PET-OMat, screening and relaxations of candidate slabs, 3 runs (at most 128 atoms): from 69 s (1 face) to 8.8 min (13 faces) on 16 vCPUs (AMD EPYC), summing to 12 min.", "r²SCAN relaxation in a fixed cell, 8 runs (cell with vacuum): from 26 s (32 atoms, 12 k-points, 4 steps) to 53 s (48 atoms, 12 k-points, 5 steps) on 16 vCPUs (AMD EPYC), summing to 5.2 min.", "r²SCAN single point, 15 runs: from 24 s (32 atoms, 70 k-points) to 6.9 min (96 atoms, 27 k-points, cell with vacuum) on 16 vCPUs (AMD EPYC), summing to 20 min.", "r²SCAN single point, 7 runs: from 16 s (16 atoms, 5×5×5 k-mesh) to 39 s (32 atoms, 6 k-points, cell with vacuum) on 4 vCPUs (AMD EPYC), summing to 2.6 min.", "r²SCAN single point with band energies, 4 runs (48 atoms, cell with vacuum): from 64 s (25 k-points, bands at 20 k-points) to 70 s (25 k-points, bands at 16 k-points) on 16 vCPUs (AMD EPYC), summing to 4.5 min.", "r²SCAN single point with band energies (16 atoms, 54 k-points, bands at 1 k-point): 12 s on 4 vCPUs (AMD EPYC).", "HSE06 single point, 5 runs: from 27 s (16 atoms, 54 k-points) to 95 s (32 atoms, 9 k-points, cell with vacuum) on 16 vCPUs (AMD EPYC), summing to 6.1 min.", "Together these used 13 vCPU-hours.", "These runs were for 6 cuts of its faces together."]}}